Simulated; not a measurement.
{"fragment": "C2H5", "formula": "C2H5", "covered_by": "C*, 15 in the cell, or 10.7 a nm²", "face": "Al₃Ti(110)", "about": "Part of a network of reactions for the thermal atomic layer deposition of Al3Ti on itself. The slab was cut from the crystal at rev-vdW-DF2's lattice (a = 3.833, c = 8.610 Å), and is 8.1 Å thick, with its lowest 57% of atoms held and Al outermost. In rev-vdW-DF2 it had the lowest surface energy of 23 endings of 9 low-index faces that aren't polar, each in its smallest cell, at chemical potentials midway between those of the film's equilibria with its two neighbouring solids. In rev-vdW-DF2's tests of this slab with Cl, CO and an adatom, a finer k-mesh than the energies' moved an energy of adsorption by up to 0.03 eV (1.9%), a wider cell (where the site was the same) by 0.007 eV (0.5%), and more held layers by 0.07 eV (4.5%), where the percentages are of those energies' mean size.", "method": "Plane-wave PAW DFT in our DFT code. rev-vdW-DF2 made the structures and vibrations, from starts that learned potentials proposed, and r²SCAN+rVV10, optB88-vdW and RPBE are single points on those structures. optB88-vdW is close kin to rev-vdW-DF2, so their agreement shows little. RPBE has no dispersion, so it binds large fragments too weakly, to the slab and to each other. A star marks what is adsorbed. Energies are electronic, with no zero-point energy unless they say so. PET-MAD ran with D3 dispersion. The slab is Al66Ti18, with its lowest 48 atoms held, in a cell of 1.40 nm² by 27.5 Å, with a dipole correction. Its k-mesh is 2×2 shifted for structures and 3×3 shifted for energies, which are extrapolated from a Gaussian smearing of 0.2 eV. Each energy had a search for lower electronic states. rev-vdW-DF2's also tested for a magnet, and the other methods have spin only where it found one. In a bond or a structure the slab's atoms are marked (s) and the layer's (l), and z is from the slab's highest atom under the layer alone. Atoms count as bonded within 1.22 times the sum of their covalent radii plus 0.1 Å, and hollows of different stacking aren't told apart. Wavenumbers are with the slab held still, so by the reduced mass the stretch of a bond to one of its atoms is too low, by up to about half where that atom is much the lighter. The layer is held still too, so the stretch of a heavy atom's bond to one of its light atoms can be several times too low. The layer's copies are spectators, and whatever the equation names is added to them. Every structure has that same count, which stay whole on the slab but are arranged anew, and its energy is taken against the layer alone, as its own search arranged it, which needn't be the lowest way. What is added can squeeze the spectators into the rest of a small cell, which can cost more than on a wide face at this coverage. Only a metal atom that is added, bare or in a complex, may bond to spectators, and not if one of its ligands is their like. Any other bond to one counts as another species, and so as another step. Whether such a layer would form, or last at a process's temperature, isn't tested here.", "the_layer_alone_in_rev-vdW-DF2": {"copies_by_their_bonds": {"C to 4 Al and 1 Ti": 6, "C to 3 Al and 1 Ti": 4, "C to 4 Al and 2 Ti": 3, "C to 5 Al and 1 Ti": 2}, "copies_under_a_slab_atom": 9, "it_rebuilds_the_face": "It moves atoms of the slab by up to about 1.7 Å."}, "known_errors": ["Against 9 binding energies of H, O and small molecules on Ru, Rh and Ir, derived from measurements, the mean absolute error was 0.33 eV (29% of the mean size) in rev-vdW-DF2, 0.49 (43%) in r²SCAN+rVV10, 0.33 (29%) in optB88-vdW and 0.29 (25%) in RPBE. In rev-vdW-DF2, all of them were too strong. RPBE's error is mostly that of NH₃ and two alkanes, which it binds too weakly or not at all. In rev-vdW-DF2, 7 differences between them of over 0.2 eV (0.61 on average) were 25% off, and 100% had the right sign. So rev-vdW-DF2 missed our pass mark (0.2 eV and 25%, with differences under 50% off and 85% right in sign). Trends between faces are barely tested. No measured case had a halogen, a precursor or a large ligand, or was on Mo or a compound.", "That check is of clean faces. Among spectators only two values were checked, water's binding among O on Ru and CO's barrier to burning among O on Rh (with 0.44 of a layer, against the measured 0.5), and the mean absolute error was 0.18 eV (20% of the mean size) in rev-vdW-DF2, 0.33 (37%) in r²SCAN+rVV10, 0.18 (21%) in optB88-vdW and 0.27 (30%) in RPBE. These are too few for a pass.", "A lower arrangement may exist. A fragment that is no step's reactant has seldom had such a start.", "Of 161 random states and tops on covered faces, a search twice as long from another seed found one lower by over 0.1 eV for 29 (18%), by 1.12 eV at most, and only a higher one for 25. It found one for 1 of the 2 that had none.", "In 14 random cases with no spin in the narrower cells, VASP's r²SCAN+rVV10 gave the saddles' heights over their two ends within 0.008 eV of this program's on average (1.0% of their mean size), and 0.04 eV at worst."], "search": "The learned potential PET-MAD relaxed 124 starts, and then 64 changes to the lowest. Some were set aside, as two spectators came within bonding distance (49 starts); it bonded to a spectator (3 starts); it broke up (1 start). Another learned potential relaxed the lowest again. DFT relaxed 5 of the proposed structures.", "reaction": "2 CH4(g) → C2H5* + 1.5 H2(g)", "its_energy_eV": {"covered": {"rev-vdW-DF2": 0.19, "r²SCAN+rVV10": 0.16, "optB88-vdW": 0.13, "RPBE": 0.62, "range": "0.49 eV, 178% of their mean size (0.06 eV without RPBE)", "signs": "agree"}, "clean": {"rev-vdW-DF2": 1.19, "r²SCAN+rVV10": 1.36, "optB88-vdW": 1.12, "RPBE": 1.68}}, "rise_from_the_clean_face_eV": {"rev-vdW-DF2": -1.0, "r²SCAN+rVV10": -1.19, "optB88-vdW": -0.99, "RPBE": -1.06, "range": "0.20 eV, 19% of their mean size (0.20 eV without RPBE)", "signs": "agree"}, "in_rev-vdW-DF2": {"bonded": "C to 1 Al", "bonded_on_the_clean_face": "C to 1 Al", "bonds_to_the_slab_Å": {"C1–Al(s)": [1.98]}, "own_bonds_Å": {"C1–H2": 1.11, "C1–H3": 1.1, "C1–C4": 1.54, "C4–H5": 1.1, "C4–H6": 1.1, "C4–H7": 1.1}, "bader_charge_e": "not given, as its basins were doubtful", "work_function_eV": {"the_layer_alone": 4.08, "with_it": 4.2}, "to_the_nearest_spectators_Å": ["C1–C(l) 3.54", "C1–C(l) 3.56", "H3–C(l) 3.74"], "structure_Å": "C1 0.00 0.00 2.08; H2 0.42 1.02 2.14; H3 -1.09 0.11 2.25; C4 0.62 -0.89 3.17; H5 1.70 -1.01 3.03; H6 0.18 -1.91 3.16; H7 0.46 -0.49 4.18; Al(s) 0.32 -0.67 0.25; C(l) -0.23 0.37 -1.43; C(l) 2.16 -1.24 -0.46; C(l) -3.32 -0.34 -0.72"}, "notes_on_the_results": {"doubts": ["C2H5*, with the layer, moves an atom of the slab by about 2.07 Å, so it doesn't simply lie on the face as that was cut."]}, "run_times": ["a search for a fragment's layers with the learned potential PET-MAD (108 atoms): 3,898 s on 16 vCPUs (AMD EPYC).", "anneals by molecular dynamics, and relaxations with a learned potential, and not DFT (99 atoms): 114 s on one shared H100.", "relaxations with a learned potential, and not DFT, 2 runs (99 to 106 atoms): 2 to 3 s each on one shared H100.", "rev-vdW-DF2 relaxation of a slab in our DFT code, 10 runs (99 to 106 atoms): 74 to 265 s each on 16 vCPUs (AMD EPYC, Intel Xeon).", "rev-vdW-DF2 single point on a slab in our DFT code, with a search for lower electronic states, 6 runs (99 to 106 atoms): 25 to 293 s each on 16 vCPUs (AMD EPYC, Intel Xeon).", "a search for a fragment's poses with the learned potential PET-MAD (91 atoms): 282 s on 16 vCPUs (Intel Xeon).", "a search for a fragment's poses among spectators with the learned potential PET-MAD (106 atoms): 988 s on 16 vCPUs (AMD EPYC).", "r²SCAN+rVV10 single point on a slab in our DFT code, with a search for lower electronic states, 3 runs (99 to 106 atoms): 130 to 165 s each on 16 vCPUs (AMD EPYC, Intel Xeon).", "optB88-vdW single point on a slab in our DFT code, with a search for lower electronic states, 3 runs (99 to 106 atoms): 39 to 67 s each on 16 vCPUs (AMD EPYC).", "RPBE single point on a slab in our DFT code, with a search for lower electronic states, 3 runs (99 to 106 atoms): 36 to 79 s each on 16 vCPUs (AMD EPYC, Intel Xeon).", "rev-vdW-DF2 force constants of an adsorbate by finite differences in our DFT code, 2 runs (106 atoms): 322 to 430 s each on 16 vCPUs (AMD EPYC)."]}